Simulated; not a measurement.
{"formula": "LiIn3F6", "space_group": "Fm-3m", "property": "refractive index and optical absorption", "method": {"name": "r²SCAN by independent particles, moved to HSE06's gap, without excitons, local fields, phonons or spin–orbit coupling", "program": "dft", "known_error": "In our tests on 54 crystals with direct gaps over 1.2 eV, it missed the refractive index measured below the gap by 3% on average, while Abbe numbers were about a quarter too high, and absorption near the edge was often only half the measured."}, "notes": ["The onsets share the error of HSE06's gap. In our tests on 31 oxides and halides of Zn, Cd, Ga, In, Ge, Sn or Sb, HSE06's gap was nearly always narrower than the measured one, by 0.55 eV on average.", "The remaining notes are on the crystal's structure and ground state.", "The gap of a halide in r²SCAN is typically 25 to 35% too narrow, by our tests."], "values": {"refractive_index_at_long_wavelengths": 1.88, "electronic_permittivity": 3.54, "refractive_index_at_589_nm": 1.96, "abbe_number": 15, "onset_of_direct_absorption_at_1_per_μm_eV": 3.9, "onset_above_band_gap_eV": 0.23, "onset_of_direct_absorption_at_10_per_μm_eV": 3.97, "direct_absorption_at_589_nm_per_μm": 0, "efficiency_of_an_ideal_solar_cell_0.5_μm_thick_by_direct_absorption_percent": 0.1}, "structure": {"cell": {"a": 8.375}, "sites": [["Li", "4a", 0, 0, 0], ["In", "4b", 0.5, 0.5, 0.5], ["In", "8c", 0.25, 0.25, 0.25], ["F", "24e", 0.2504, 0, 0]], "relaxed_in": "r²SCAN", "starting_structure": "a calculated one from the Alexandria database"}, "ground_state": {"method": "r²SCAN", "program": "dft", "energy_above_hull_meV_per_atom": 74, "magnetic_order": "none"}, "notes_on_the_results": {"notes": ["Every transition is moved up by 0.62 eV, which makes the least direct gap 3.67 eV, as in HSE06. That is also its band gap.", "The transition across r²SCAN's least direct gap, at X, is forbidden or nearly so: its Kane energy 2|p|²/m is under 0.01 eV. The first transition at that point whose mean Kane energy is 1 eV or more lies 0.26 eV higher.", "Up to 11 eV, the mean ε₂, smoothed by 0.1 eV, has peaks of 3.5 at 4.2 eV, 4.3 at 5.2 eV and 6.2 at 7.4 eV."]}, "run_times": {"this_property": ["HSE06 single point (10 atoms, 4×4×4 k-mesh): 8 s on 16 vCPUs (Intel Xeon).", "r²SCAN single point with independent-particle optics (10 atoms, 5×5×5 k-mesh, 74 bands, k·p interpolation between the k-points): 15 s on 4 vCPUs (Intel Xeon).", "r²SCAN single point with independent-particle optics (10 atoms, 5×5×5 k-mesh, 1 k-point for the optics, 17 empty bands): 7 s on 4 vCPUs (Intel Xeon).", "Together these used 3.6 vCPU-minutes."]}}